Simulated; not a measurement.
{"formula": "GeSi7", "space_group": "P-43m", "property": "vacancy", "of": {"defect": "Ge vacancy", "charge": 0}, "method": {"name": "r²SCAN supercell, relaxed in a fixed cell", "program": "dft", "known_error": "In 25 pure metals the vacancy's energy was 0.3 eV from the measured one on average and up to 1.1 eV off, and five vacancies other than O's in compounds with a gap were 0.2 to 1.1 eV too low; no alloy or metallic compound was checked, and of magnetic compounds only two oxides, whose O vacancies were 0.3 and 0.9 eV too high."}, "notes": ["It is in a supercell of 64 atoms that repeats every 10.9 Å.", "Only the neutral defect was calculated, though in a crystal with a gap a charged one may cost less."], "caution": "Some of these results are doubtful; see the notes after them.", "values": {"formation_energy_with_its_atom_put_in_its_element_eV": 4.03, "the_same_with_no_atom_moved_eV": 4.15, "element_as": "Ge (space group Fd-3m)", "change_of_net_moment_muB": 0.0}, "structure": {"cell": {"a": 5.469}, "sites": [["Ge", "1a", 0, 0, 0], ["Si", "3c", 0, 0.5, 0.5], ["Si", "4e", 0.2525, 0.2525, 0.2525]], "relaxed_in": "r²SCAN", "starting_structure": "a calculated one from the Materials Project"}, "ground_state": {"method": "r²SCAN", "program": "dft", "energy_above_hull_meV_per_atom": 4, "magnetic_order": "none"}, "notes_on_the_results": {"notes": ["Relaxing moves the nearest atoms: 4 Si by 0.14 Å inwards on average.", "The crystal's gap in r²SCAN is 0.59 eV, and the vacancy leaves no level deep in it, and no free electrons or holes. Its empty levels lie down to about 0.1 eV under the conduction band, and its filled levels lie in the valence band or near it, so any electrons that it frees lie that low, which doesn't rule out a deep donor.", "A learned potential (PET-OMat) gave DFT its first guess, and found no other low minimum by pushing the atoms around this vacancy.", "The crystal lies above a mixture that has elemental Ge, so Ge's chemical potential in it may be above the element's, which would raise the energy by as much.", "The remaining notes are on the crystal's structure and ground state.", "At its size, the gap in r²SCAN is typically 20 to 40% too narrow, by our tests, and can be under half the real one."]}, "run_times": {"this_property": ["The learned potential PET-OMat, relaxations of a supercell with a vacancy (63 atoms, 1 defect position): 45 s on 16 vCPUs (AMD EPYC).", "r²SCAN relaxation in a fixed cell, 2 runs (3×3×3 k-mesh): 18 s (64 atoms, 4 steps) and 19 s (63 atoms, 5 steps) on 16 vCPUs (AMD EPYC).", "r²SCAN single point, 4 runs (63 atoms): from 14 s (32 k-points) to 36 s (3×3×3 k-mesh, spin-polarised) on 16 vCPUs (AMD EPYC), summing to 1.7 min.", "r²SCAN single point (8 atoms, 6×6×6 k-mesh): 4 s on 4 vCPUs (AMD EPYC 9R45).", "Together these used 49 vCPU-minutes.", "Its runs, timed or not, include those on the perfect crystal, but not any shared ones behind its element's energy."]}}